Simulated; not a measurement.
{"formula": "Sc6SnGe2Se3", "space_group": "C2/m", "property": "Bader charges", "method": {"name": "r²SCAN, with Bader's analysis of the density", "program": "our DFT code", "known_error": "In our tests on over 100 crystals, our DFT code's and VASP's mean charges of an element differed by 0.01 e in the median, and by about 0.3 e at most, in perchlorates, where our DFT code's match a calculation with all the electrons."}, "notes": ["A Bader charge is not an oxidation state: in a salt it's usually smaller, and in an alloy it also counts how the atoms share the space.", "Our own script averages the atoms' charges, and gives any maximum of the density on a bond between two like atoms of a non-metal or metalloid to those atoms.", "Electrons between the atoms, as in an electride, count as an atom's unless the density has a maximum there.", "The values leave out spin–orbit coupling."], "values": {"mean_charges_e": {"Sc": 1.6, "Sn": -1.59, "Ge": -1.88, "Se": -1.42}, "mean_basin_volumes_Å3": {"Sc": 11.7, "Sn": 35.0, "Ge": 31.2, "Se": 30.6}}, "structure": {"cell": {"a": 17.261, "b": 3.897, "c": 7.957, "beta": 104.07}, "sites": [["Sc", "4i", 0.1719, 0, 0.5752], ["Sc", "4i", 0.1705, 0, 0.0975], ["Sc", "4i", 0.496, 0, 0.7386], ["Sn", "2a", 0, 0, 0], ["Ge", "4i", 0.3334, 0, 0.666], ["Se", "2c", 0, 0, 0.5], ["Se", "4i", 0.3341, 0, 0.1683]], "relaxed_in": "r²SCAN", "starting_structure": "a calculated one from the Alexandria database"}, "ground_state": {"method": "r²SCAN", "program": "our DFT code", "energy_above_hull_meV_per_atom": 45, "magnetic_order": "none"}, "run_times": {"this_property": ["Our DFT code, r²SCAN single point with Bader charges (12 atoms, 405 k-points): 17 s on 16 vCPUs (AMD EPYC)."]}}